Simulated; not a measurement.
{"formula": "CaSc2HfS6", "space_group": "R3", "property": "electric field gradients and quadrupole couplings", "method": {"name": "r²SCAN", "program": "dft", "known_error": "In our tests on 74 crystals, 83 quadrupole couplings of various elements lay typically 10% from the measured ones, and within 25% four times in five, though small ones can be far off."}, "notes": ["The gradients are for atoms at rest. Vzz is the tensor's principal value of largest size. A coupling is the size of eQVzz/h, for the isotope's tabulated quadrupole moment Q (Stone, IAEA, INDC(NDS)-0833, 2021). A site's number counts its element's sites in the structure's order.", "Spin–orbit coupling is left out, which can move the gradients at and beside Hf. In our tests it moved some heavy elements' by next to nothing, and Bi's in Bi₂Se₃ by over half.", "The remaining notes are on the crystal's structure and ground state.", "The gap in r²SCAN is typically 20 to 30% too narrow, by our tests."], "structure": {"cell": {"a": 6.575, "c": 17.836}, "sites": [["Ca", "3a", 0, 0, 0], ["Sc", "3a", 0, 0, 0.1994], ["Sc", "3a", 0, 0, 0.7048], ["Hf", "3a", 0, 0, 0.5121], ["S", "9b", 0.0023, 0.3217, 0.1106], ["S", "9b", 0.0606, 0.7066, 0.2738]], "relaxed_in": "r²SCAN", "starting_structure": "a calculated one from the Alexandria database"}, "values": {"sites": {"Ca": {"Vzz_1e21_V_per_m2": 1.0, "asymmetry": 0.0, "isotope": "43Ca", "quadrupole_coupling_size_MHz": 0.987, "highest_NQR_line_MHz": 0.211}, "Sc1": {"Vzz_1e21_V_per_m2": -0.27, "asymmetry": 0.0, "Vzz_axis": "along c", "isotope": "45Sc", "quadrupole_coupling_size_MHz": 1.46, "highest_NQR_line_MHz": 0.313}, "Sc2": {"Vzz_1e21_V_per_m2": -0.33, "asymmetry": 0.0, "Vzz_axis": "along c", "isotope": "45Sc", "quadrupole_coupling_size_MHz": 1.78, "highest_NQR_line_MHz": 0.381}, "Hf": {"Vzz_1e21_V_per_m2": -0.47, "asymmetry": 0.0, "isotope": "177Hf", "quadrupole_coupling_size_MHz": 38.7, "highest_NQR_line_MHz": 8.28}, "S1": {"Vzz_1e21_V_per_m2": -2.61, "asymmetry": 0.62, "isotope": "33S", "quadrupole_coupling_size_MHz": 4.39, "highest_NQR_line_MHz": 2.33}, "S2": {"Vzz_1e21_V_per_m2": -3.1, "asymmetry": 0.22, "isotope": "33S", "quadrupole_coupling_size_MHz": 5.21, "highest_NQR_line_MHz": 2.62}}}, "ground_state": {"method": "r²SCAN", "program": "dft", "energy_above_hull_meV_per_atom": 53, "magnetic_order": "none"}, "run_times": {"this_property": ["r²SCAN single point with electric field gradients (10 atoms, 6×6×6 k-mesh): 18 s on 4 vCPUs (AMD EPYC)."]}}